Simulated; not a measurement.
{"material": "amorphous Zr₉₀La₁₀ oxynitride with 50% N", "family": "amorphous high-κ oxides", "design": {"base": "Zr", "second": "La", "second_percent": 10, "third": null, "third_percent": 0, "fourth": null, "fourth_percent": 0, "nitrogen": 50}, "nominal_atomic_percent": {"La": 3.91, "N": 30.47, "O": 30.47, "Zr": 35.16}, "method": "One cell of this glass, which learned potentials quenched from the melt and DFT then relaxed. One cell's values scatter about the glass's. Springs kept the hot anions from pairing. So fast a quench leaves more disorder than a real glass has, and the composition may really crystallise or unmix. VASP then calculated the cells in r²SCAN+rVV10 at one k-point, without spin. A cell counts as relaxed if no force is over 0.15 eV/Å. A learned potential proposes how the ions follow a strain or a field, and directions in which it slides are pinned. That can leave one cell's modulus a fifth too high. The moduli are Voigt's averages, an upper bound. Neighbours are counted within 1.32 times the cation's usual distance to its three nearest anions, and their means are over the cations. The mean bond length averages each kind of bond's median. The formation energy is from the elements' crystals and molecules, whose runs had their own cutoff and k-meshes, with no correction. The electrons' responses are plain r²SCAN's. The spectrum is of independent electrons on a finer mesh, with the empty bands raised by HSE06's shift. Tauc's line is fitted where α is 30,000 to 200,000 per cm, and no gap is given where it ends well below the cells' lowest transitions. The index is at 633 nm, from ε∞ in a finite field, with that spectrum's dispersion.", "check_against_measurements": {"summary": "Against measurements on dense films and bulk glasses of oxides and oxynitrides, this method's mean error, and its root-mean-square error in a change, were: density 1% low and 5% (45 cases); Young's modulus 18% low and 21% (29 cases); index 1% high and 3% (34 cases); dielectric constant κ 3% low and 37% (76 cases); Tauc gap 13% low and 23% (31 cases, and 1 with no value). Over amorphous materials of all sorts, they were 1% high and 2% for 50 bond lengths, and 1% high and 13% for 53 coordination numbers. No formation energy or thermal conductivity was compared.", "properties": {"density": {"bar": "met", "least_change_taken_as_resolved": "12%"}, "Young's modulus": {"bar": "missed, with an error in a change of 21% (23% among films), against a bar of 11% and 64% for predicting no change", "least_change_taken_as_resolved": "26%"}, "refractive index": {"bar": "missed, with an error in a change of 4.1% among films, against a bar of 3.5% and 19% for predicting no change", "least_change_taken_as_resolved": "7%"}, "dielectric constant κ": {"bar": "missed, with an error in a change of 37% (45% among films), against a bar of 15% and 90% for predicting no change", "least_change_taken_as_resolved": "57%"}, "Tauc gap": {"bar": "missed, with an error in a change of 23%, against a bar of 9% and 39% for predicting no change", "least_change_taken_as_resolved": "26%"}, "mean bond length": {"bar": "missed, with an error in a change of 2.7% among films, against a bar of 2% and 22% for predicting no change", "least_change_taken_as_resolved": "4%"}, "mean coordination number": {"bar": "missed, with an error in a change of 13% (15% among films), against a bar of 10% and 69% for predicting no change", "least_change_taken_as_resolved": "17%"}}}, "known_limit": "In the comparison with measurements, five of nine films with much La or Zr had a calculated κ of 1.6 to 1.8 times the measured one, though two of LaLuO₃ had a third too little. So a rise in κ that comes from adding either may not be real.", "atoms_in_the_cell": {"La": 3, "N": 29, "O": 29, "Zr": 34}, "density_g_per_cm3": 5.62, "youngs_modulus_gpa": 104.898, "mean_coordination": 5.865, "mean_bond_length_angstrom": 2.189, "formation_energy_ev_per_atom": -2.592, "bulk_modulus_gpa": 98.066, "shear_modulus_gpa": 39.682, "failures": [], "structure_from_the_learned_potential": {"cubic_cell_side_angstrom": 10.915, "positions_angstrom": {"La": [[4.673, 3.775, 7.982], [4.777, 0.089, 3.692], [0.318, 4.536, 7.521]], "N": [[4.531, 1.875, 6.188], [3.93, 4.036, 1.004], [4.649, 4.916, 4.399], [1.904, 3.521, 3.133], [7.12, 1.631, 4.516], [9.381, 3.033, 2.409], [9.887, 5.401, 0.649], [7.414, 7.764, 8.044], [7.557, 9.533, 10.328], [1.329, 6.043, 9.235], [4.794, 6.508, 2.079], [3.211, 0.752, 10.87], [9.792, 0.591, 4.725], [2.555, 0.464, 2.734], [5.148, 9.039, 0.453], [2.098, 6.657, 4.317], [10.044, 8.622, 9.593], [1.646, 6.045, 1.396], [6.203, 9.151, 3.513], [7.646, 6.97, 3.029], [6.703, 3.995, 1.981], [2.205, 8.659, 10.209], [7.098, 3.285, 7.381], [1.271, 3.002, 0.456], [4.098, 6.313, 10.276], [1.749, 0.416, 7.923], [2.384, 4.035, 6.255], [2.662, 3.301, 9.007], [4.372, 7.695, 5.365]], "O": [[9.117, 4.489, 8.791], [8.891, 1.223, 10.781], [8.178, 0.786, 7.983], [0.81, 9.126, 4.22], [6.866, 10.132, 6.207], [7.053, 3.092, 10.416], [6.345, 5.502, 9.224], [8.997, 8.591, 5.009], [4.781, 8.652, 8.331], [10.2, 5.937, 3.399], [10.214, 2.945, 6.024], [6.046, 0.909, 1.261], [10.643, 2.226, 8.532], [3.71, 10.151, 5.676], [6.857, 6.607, 5.759], [1.514, 1.182, 5.331], [8.44, 10.023, 2.204], [10.249, 10.143, 7.366], [0.459, 10.842, 10.31], [7.941, 4.463, 4.384], [0.064, 10.897, 1.803], [5.312, 0.664, 8.552], [1.89, 8.304, 7.222], [10.611, 8.347, 1.309], [7.068, 6.718, 0.491], [4.167, 6.013, 7.537], [2.39, 8.701, 2.17], [4.44, 2.386, 3.299], [9.458, 5.897, 6.599]], "Zr": [[8.122, 10.191, 4.324], [7.004, 8.597, 1.679], [5.704, 6.977, 3.89], [3.617, 7.724, 0.869], [9.053, 2.609, 4.42], [2.999, 7.258, 8.775], [3.685, 0.368, 7.305], [7.673, 2.177, 1.186], [6.098, 3.518, 3.895], [8.79, 6.631, 4.828], [9.596, 10.074, 0.386], [1.89, 10.277, 0.883], [8.518, 2.538, 9.028], [0.833, 9.516, 8.713], [5.651, 5.056, 0.406], [2.976, 2.231, 1.644], [5.235, 0.015, 10.573], [6.652, 1.404, 6.659], [3.179, 5.187, 2.691], [5.897, 8.373, 6.629], [6.211, 7.689, 9.728], [8.4, 5.321, 2.072], [0.679, 0.125, 3.67], [0.773, 7.36, 2.875], [0.224, 4.069, 1.838], [2.833, 2.689, 4.892], [10.864, 1.06, 6.711], [0.031, 6.92, 10.709], [8.5, 9.492, 8.428], [2.466, 8.551, 5.318], [7.748, 5.432, 7.691], [3.372, 5.747, 5.706], [2.438, 4.697, 10.504], [1.522, 1.77, 9.641]]}}, "structure_relaxed_by_dft": {"cubic_cell_side_angstrom": 10.905, "positions_angstrom": {"La": [[4.684, 3.897, 7.925], [4.76, 0.06, 3.793], [0.284, 4.541, 7.511]], "N": [[4.554, 1.969, 6.143], [3.957, 3.963, 0.994], [4.578, 4.903, 4.422], [1.898, 3.463, 3.117], [7.1, 1.616, 4.502], [9.367, 3.061, 2.4], [9.946, 5.502, 0.719], [7.365, 7.725, 8.016], [7.536, 9.52, 10.301], [1.35, 5.963, 9.235], [4.799, 6.455, 2.078], [3.161, 0.652, 10.861], [9.763, 0.625, 4.732], [2.572, 0.392, 2.741], [5.165, 8.944, 0.433], [2.001, 6.747, 4.374], [10.012, 8.572, 9.567], [1.72, 6.023, 1.425], [6.249, 9.191, 3.481], [7.647, 6.994, 3.028], [6.703, 3.966, 2.017], [2.173, 8.565, 10.2], [7.098, 3.292, 7.377], [1.27, 2.995, 0.428], [4.126, 6.217, 10.227], [1.665, 0.39, 7.908], [2.386, 4.106, 6.3], [2.778, 3.154, 9.02], [4.333, 7.767, 5.226]], "O": [[9.09, 4.504, 8.814], [8.861, 1.244, 10.772], [8.22, 0.808, 7.942], [0.806, 9.223, 4.15], [6.858, 10.093, 6.211], [7.014, 3.124, 10.439], [6.352, 5.458, 9.199], [9.046, 8.604, 5.013], [4.77, 8.634, 8.419], [10.177, 5.958, 3.443], [10.204, 2.957, 6.016], [5.997, 0.867, 1.223], [10.617, 2.243, 8.534], [3.787, 10.134, 5.891], [6.817, 6.637, 5.734], [1.535, 1.217, 5.37], [8.479, 9.99, 2.18], [10.211, 10.084, 7.331], [0.441, 10.771, 10.268], [7.896, 4.48, 4.398], [0.056, 0.115, 1.771], [5.314, 0.648, 8.515], [1.871, 8.212, 7.193], [10.815, 8.494, 1.247], [7.065, 6.633, 0.505], [4.272, 6.165, 7.438], [2.47, 8.649, 2.19], [4.426, 2.363, 3.283], [9.458, 5.911, 6.599]], "Zr": [[8.122, 10.175, 4.317], [6.99, 8.599, 1.663], [5.707, 6.95, 3.882], [3.619, 7.636, 0.875], [9.033, 2.643, 4.422], [2.995, 7.239, 8.775], [3.63, 0.562, 7.346], [7.616, 2.153, 1.211], [6.067, 3.487, 3.934], [8.78, 6.665, 4.837], [9.572, 10.099, 0.363], [1.813, 10.171, 0.927], [8.502, 2.553, 9.033], [0.805, 9.475, 8.639], [5.71, 4.937, 0.368], [3.003, 2.149, 1.644], [5.193, 10.843, 10.541], [6.645, 1.401, 6.666], [3.236, 5.108, 2.64], [5.765, 8.388, 6.643], [6.203, 7.606, 9.718], [8.399, 5.336, 2.082], [0.657, 0.254, 3.648], [0.769, 7.36, 2.86], [0.239, 4.053, 1.831], [2.826, 2.757, 4.922], [10.798, 1.05, 6.723], [0.101, 6.967, 10.653], [8.448, 9.444, 8.395], [2.402, 8.649, 5.298], [7.749, 5.443, 7.672], [3.309, 5.832, 5.689], [2.472, 4.606, 10.452], [1.483, 1.708, 9.656]]}}, "run_times": ["melt and quench on the learned potential PET-MAD-S 1.6 (with VASP's single points, to correct its pressure), 6 runs (95 to 100 atoms): 5,279 to 9,713 s each on 4 vCPUs (AMD EPYC).", "r²SCAN+rVV10 relaxation in VASP, 6 runs (95 to 100 atoms): 577 to 1,634 s each on 16 vCPUs (AMD EPYC, Intel Xeon).", "r²SCAN response to a field in VASP, 4 runs (97 to 100 atoms): 2,014 to 3,707 s each on 16 vCPUs (AMD EPYC, Intel Xeon).", "r²SCAN+rVV10 force constants in VASP, 4 runs (97 to 100 atoms): 648 to 979 s each on 16 vCPUs (AMD EPYC, Intel Xeon).", "r²SCAN+rVV10 elastic constants in VASP, 6 runs (95 to 100 atoms): 903 to 1,453 s each on 16 vCPUs (AMD EPYC, Intel Xeon).", "HSE06 levels in VASP, 4 runs (97 to 100 atoms): 395 to 538 s each on 16 vCPUs (AMD EPYC, Intel Xeon).", "r²SCAN optical spectrum in VASP, 4 runs (97 to 100 atoms): 706 to 1,297 s each on 16 vCPUs (AMD EPYC, Intel Xeon)."]}